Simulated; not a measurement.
{"material": "amorphous SiO₂/largely crystalline HfO₂ with an oxide layer of 50% Ga and 50% Li", "family": "dipole layers between amorphous silica and largely crystalline hafnia", "design": {"dopant": "Li", "codopant": "Ga", "share": 50}, "added_cations_1e14_per_cm2": {"Ga": 3.63, "Li": 3.63}, "method": "Learned potentials made this structure. NEP89 quenched the two films, and PET-MAD relaxed them, and then, with every mass set to 25 u, melted the middle of the stack at 5000 K, held it at 3200 K for 4.5 ps, cooled it to 1400 K in 9 ps and then to 100 K, and relaxed it. r²SCAN at 500 eV (PAW, Γ point, dipole correction) then relaxed it for up to 12 steps, towards 0.12 eV/Å. Atoms tagged 0 stayed where the potentials put them, and those tagged 2 moved as one body. The undoped stacks' and crystalline oxides' values were calculated beforehand in the DFT code, with the same PAW files. A threshold shift is the vacuum step of a blank, which is the same stack with a layer of HfO₂, less this stack's.", "check_against_measurements": "This method missed its check: for six elements, differences between mean shifts were 0.32 V off, where 0.25 was allowed and predicting no change gives 0.44. That supports a large change's direction, and not its size. The other quantities are unchecked. No measured shift was compared for Ga. No measured shift was compared for Li.", "limits": "There is no silicon channel, gate metal or fixed charge, and the layer was put at the interface by hand. The potentials have no explicit long-range electrostatics. PET-MAD's energies favour large dipoles more than r²SCAN's do, so it probably exaggerates differences between layers. The slab's free faces can set its gap. The melt's height is fixed by an assumed volume for each oxide, which the added thickness mostly repeats.", "note": "This is one small glass. Its step scatters from glass to glass by 0.6 to 1.2 V, depending on the layer, so only the mean of many is a prediction. A state's shares are as the DFT code divides it among the atoms, and another division would give other shares.", "zero_of_the_shifts": "The blank only adds HfO₂ to HfO₂, which should shift nothing, yet its vacuum step lies 0.26 ± 0.05 V from that of the stack with no layer, for an unknown cause. So the zero of these shifts is unsure by about that much, and those from the blank were mostly more negative than the measured ones.", "threshold_shift_of_all_cells_V": {"mean": -0.603, "standard_error": 0.082, "cells": 127, "mean_from_the_stack_with_no_layer": -0.336}, "r2SCAN": {"vacuum_step_hafnia_less_silica_eV": -0.824, "slab_gap_eV": 4.28, "highest_filled_state_shares": {"Si": 0.0, "O": 0.95, "Hf": 0.02, "Ga": 0.02, "Li": 0.0}, "lowest_empty_state_shares": {"Si": 0.0, "O": 0.4, "Hf": 0.59, "Ga": 0.01, "Li": 0.0}, "threshold_shift_V": -0.704, "largest_force_left_eV_per_angstrom": 0.116, "dopants": {"Ga": {"effective_coordination_number": 4.22, "oxygen_bond_angstrom": 1.88, "share_of_its_oxygens_on_Si": 0.07, "share_of_its_oxygens_on_Hf": 0.86}, "Li": {"effective_coordination_number": 3.01, "oxygen_bond_angstrom": 1.946, "share_of_its_oxygens_on_Si": 0.5, "share_of_its_oxygens_on_Hf": 0.58}}, "Si_O_Si_bridges": 44, "oxygens_on_one_Si": 8, "O_O_bonds": 0}, "structure_from_the_learned_potentials": {"cell_angstrom": [10.5, 10.5, 28.0], "elements": "Si O O O O O O O O O Si O Si O O Si Si Si O O O O Si O O O O O Si O O Si O O O Si Si O O O O O O O O Si O Si O O Si Si Si O Si Si Si Si O O Si O O Si O O O Si O O Si O O O Hf Hf Hf O O Hf Hf O O O O Hf O O O Hf O O Hf O O O Hf O O Hf Hf Hf O Hf O O O O Hf O Hf O O O Hf Hf O O O O Hf O Hf O Hf O O O O Hf O O O O O O O Hf O O O O Hf Hf O Ga O Ga O Li O O O O Li Ga Ga Li Li O", "tags": "1011111110001011000010010010010011111100010010001011111110001100110001112112111111112222111212121212212112212222211121222121221212221121112112221111111111111111", "positions_angstrom": [[9.572, 1.304, 13.748], [1.604, 3.578, 8.677], [8.903, 1.52, 9.846], [2.483, 4.193, 10.997], [8.184, 3.962, 10.874], [7.46, 9.712, 9.671], [5.204, 0.268, 13.055], [5.062, 4.822, 10.858], [5.267, 8.914, 10.491], [5.848, 6.997, 9.039], [1.526, 3.075, 7.143], [8.261, 9.441, 5.412], [9.09, 2.697, 10.979], [1.726, 1.472, 7.078], [10.016, 7.016, 11.925], [0.492, 7.679, 13.081], [8.939, 3.014, 6.058], [4.393, 4.19, 7.085], [9.164, 0.213, 7.535], [5.529, 4.785, 6.027], [5.126, 0.882, 10.462], [5.599, 0.946, 6.241], [9.341, 0.075, 5.918], [0.404, 0.693, 13.067], [7.541, 5.536, 7.597], [2.897, 3.779, 6.48], [4.478, 2.659, 12.15], [0.413, 10.182, 5.656], [8.28, 0.438, 8.856], [1.345, 8.899, 12.428], [4.138, 5.215, 8.318], [7.196, 8.347, 6.044], [0.338, 5.469, 9.954], [6.556, 8.559, 13.678], [0.723, 10.48, 10.437], [1.327, 10.454, 11.974], [1.264, 9.242, 9.496], [8.693, 6.289, 18.117], [1.435, 9.415, 7.896], [3.192, 10.084, 6.008], [8.231, 4.339, 5.355], [8.448, 0.273, 14.302], [5.116, 2.912, 7.781], [6.744, 0.899, 8.571], [8.452, 6.744, 9.753], [7.1, 5.345, 6.037], [7.702, 2.66, 7.082], [7.386, 6.855, 8.54], [2.709, 9.036, 10.171], [7.171, 6.848, 5.357], [1.119, 4.076, 10.129], [4.732, 5.93, 9.632], [4.377, 1.063, 11.877], [8.849, 2.147, 12.537], [5.738, 10.15, 9.54], [9.979, 6.788, 10.321], [5.069, 9.182, 13.584], [1.708, 10.411, 6.639], [7.702, 8.119, 7.574], [9.097, 1.572, 5.267], [3.846, 4.122, 11.807], [3.62, 4.648, 13.345], [4.488, 10.1, 8.237], [6.295, 1.896, 7.379], [0.224, 8.025, 9.602], [2.817, 0.625, 11.979], [5.653, 8.899, 6.062], [4.717, 10.113, 6.628], [10.487, 3.394, 6.569], [0.198, 3.009, 10.899], [3.878, 8.302, 10.98], [3.661, 6.788, 10.462], [4.642, 5.981, 22.733], [4.028, 4.161, 17.277], [4.913, 9.639, 16.981], [6.081, 9.484, 21.206], [0.058, 2.409, 16.884], [2.688, 6.644, 16.582], [5.781, 7.778, 17.257], [5.025, 2.392, 17.36], [1.933, 7.542, 18.412], [4.524, 9.31, 15.095], [6.578, 2.522, 18.893], [6.299, 6.05, 19.092], [2.2, 5.983, 22.682], [0.83, 2.483, 21.201], [9.893, 9.483, 22.733], [4.966, 0.734, 20.915], [9.251, 3.571, 17.802], [4.898, 5.945, 17.364], [3.621, 2.41, 18.937], [10.215, 7.733, 20.918], [7.563, 0.58, 18.59], [4.967, 7.732, 20.92], [6.14, 9.52, 19.058], [10.216, 4.234, 20.917], [8.205, 8.806, 14.77], [2.2, 2.483, 22.674], [8.774, 9.411, 19.094], [8.747, 4.231, 22.31], [6.084, 2.483, 21.211], [7.77, 4.46, 18.591], [9.893, 5.982, 22.733], [7.506, 7.907, 18.516], [3.595, 6.247, 18.866], [4.966, 4.232, 20.919], [2.242, 0.73, 20.719], [1.641, 3.722, 16.676], [0.832, 5.984, 21.207], [2.2, 9.486, 22.68], [3.494, 4.23, 22.307], [7.451, 2.486, 22.689], [7.494, 4.228, 20.726], [6.653, 4.614, 16.928], [2.412, 4.13, 18.585], [1.954, 5.452, 15.23], [7.494, 0.738, 20.726], [1.088, 2.464, 18.976], [7.493, 7.732, 20.725], [4.641, 9.482, 22.73], [3.494, 0.731, 22.305], [5.077, 5.771, 15.279], [6.081, 5.982, 21.209], [6.304, 0.672, 16.971], [3.495, 7.731, 22.308], [7.451, 9.486, 22.68], [1.075, 9.499, 19.126], [2.244, 4.234, 20.721], [1.06, 5.829, 19.048], [8.746, 7.732, 22.309], [9.895, 2.481, 22.73], [10.215, 0.732, 20.915], [3.42, 9.11, 18.268], [8.129, 8.936, 16.747], [4.642, 2.48, 22.733], [5.188, 2.568, 15.323], [0.103, 5.469, 15.649], [2.383, 0.699, 18.564], [7.451, 5.984, 22.682], [1.046, 0.569, 17.065], [9.178, 0.929, 17.559], [2.244, 7.732, 20.724], [0.831, 9.483, 21.205], [8.747, 0.732, 22.309], [4.034, 8.392, 12.6], [10.175, 9.766, 17.805], [8.229, 6.74, 15.334], [5.058, 4.073, 14.374], [3.77, 0.832, 17.059], [6.834, 4.661, 11.753], [6.845, 4.422, 13.773], [9.933, 2.369, 14.92], [1.522, 6.594, 13.663], [0.27, 8.043, 17.19], [6.315, 1.209, 14.608], [6.945, 5.531, 15.257], [9.68, 6.668, 16.579], [4.519, 7.919, 19.209], [8.629, 3.79, 13.555], [10.009, 8.323, 14.186]]}, "structure_after_r2SCAN": {"cell_angstrom": [10.5, 10.5, 28.0], "elements": "Si O O O O O O O O O Si O Si O O Si Si Si O O O O Si O O O O O Si O O Si O O O Si Si O O O O O O O O Si O Si O O Si Si Si O Si Si Si Si O O Si O O Si O O O Si O O Si O O O Hf Hf Hf O O Hf Hf O O O O Hf O O O Hf O O Hf O O O Hf O O Hf Hf Hf O Hf O O O O Hf O Hf O O O Hf Hf O O O O Hf O Hf O Hf O O O O Hf O O O O O O O Hf O O O O Hf Hf O Ga O Ga O Li O O O O Li Ga Ga Li Li O", "tags": "1011111110001011000010010010010011111100010010001011111110001100110001112112111111112222111212121212212112212222211121222121221212221121112112221111111111111111", "positions_angstrom": [[9.42, 1.496, 13.54], [1.604, 3.578, 8.677], [8.919, 1.532, 9.805], [2.388, 4.268, 10.969], [7.961, 3.979, 10.453], [7.46, 9.73, 9.687], [5.09, 0.326, 12.974], [4.967, 4.944, 10.882], [5.262, 8.929, 10.467], [5.848, 6.997, 9.039], [1.526, 3.075, 7.143], [8.261, 9.441, 5.412], [8.95, 2.831, 10.806], [1.726, 1.472, 7.078], [10.006, 7.07, 11.885], [0.474, 7.844, 12.976], [8.939, 3.014, 6.058], [4.393, 4.19, 7.085], [9.164, 0.213, 7.535], [5.529, 4.785, 6.027], [5.083, 0.917, 10.415], [5.599, 0.946, 6.241], [9.341, 0.075, 5.918], [0.264, 0.908, 12.874], [7.541, 5.536, 7.597], [2.897, 3.779, 6.48], [4.456, 2.757, 12.054], [0.413, 10.182, 5.656], [8.28, 0.438, 8.856], [1.25, 9.095, 12.3], [4.138, 5.215, 8.318], [7.196, 8.347, 6.044], [0.357, 5.602, 9.827], [6.446, 8.654, 13.588], [0.712, 10.65, 10.302], [1.249, 10.647, 11.859], [1.244, 9.338, 9.483], [8.627, 6.425, 17.826], [1.435, 9.415, 7.896], [3.192, 10.084, 6.008], [8.231, 4.339, 5.355], [8.324, 0.436, 14.081], [5.116, 2.912, 7.781], [6.744, 0.899, 8.571], [8.447, 6.789, 9.745], [7.1, 5.345, 6.037], [7.702, 2.66, 7.082], [7.386, 6.855, 8.54], [2.691, 9.172, 10.149], [7.171, 6.848, 5.357], [1.054, 4.176, 10.063], [4.69, 5.987, 9.605], [4.313, 1.158, 11.808], [8.675, 2.392, 12.389], [5.73, 10.173, 9.534], [9.97, 6.878, 10.281], [4.947, 9.246, 13.486], [1.708, 10.411, 6.639], [7.702, 8.119, 7.574], [9.097, 1.572, 5.267], [3.75, 4.192, 11.763], [3.465, 4.662, 13.305], [4.488, 10.1, 8.237], [6.295, 1.896, 7.379], [0.17, 8.162, 9.62], [2.728, 0.824, 11.903], [5.653, 8.899, 6.062], [4.717, 10.113, 6.628], [10.487, 3.394, 6.569], [0.048, 3.204, 10.83], [3.835, 8.36, 10.899], [3.568, 6.882, 10.311], [4.536, 6.121, 22.433], [3.968, 4.295, 16.95], [4.828, 9.755, 16.782], [5.975, 9.624, 20.906], [-0.017, 2.566, 16.659], [2.627, 6.738, 16.34], [5.743, 7.901, 16.956], [4.924, 2.509, 17.106], [1.844, 7.682, 18.133], [4.321, 9.344, 14.953], [6.486, 2.662, 18.59], [6.209, 6.197, 18.803], [2.094, 6.123, 22.382], [0.724, 2.623, 20.901], [9.787, 9.623, 22.432], [4.86, 0.874, 20.615], [9.152, 3.732, 17.515], [4.811, 6.09, 17.068], [3.514, 2.582, 18.661], [10.109, 7.873, 20.618], [7.481, 0.71, 18.297], [4.861, 7.872, 20.619], [6.059, 9.655, 18.756], [10.11, 4.374, 20.617], [8.157, 8.959, 14.558], [2.094, 2.624, 22.374], [8.692, 9.545, 18.836], [8.64, 4.372, 22.01], [5.978, 2.623, 20.911], [7.667, 4.613, 18.294], [9.787, 6.122, 22.432], [7.446, 8.032, 18.244], [3.514, 6.334, 18.599], [4.86, 4.372, 20.618], [2.136, 0.871, 20.419], [1.569, 3.863, 16.421], [0.725, 6.124, 20.906], [2.094, 9.627, 22.379], [3.388, 4.371, 22.007], [7.345, 2.626, 22.388], [7.388, 4.368, 20.426], [6.588, 4.814, 16.622], [2.355, 4.308, 18.297], [1.944, 5.543, 14.968], [7.388, 0.878, 20.426], [0.98, 2.599, 18.679], [7.387, 7.873, 20.425], [4.535, 9.622, 22.43], [3.388, 0.871, 22.004], [5.014, 5.964, 14.976], [5.974, 6.122, 20.908], [6.225, 0.79, 16.671], [3.389, 7.871, 22.008], [7.345, 9.626, 22.379], [0.97, 9.644, 18.824], [2.138, 4.374, 20.42], [0.964, 5.971, 18.749], [8.639, 7.872, 22.009], [9.788, 2.622, 22.43], [10.109, 0.872, 20.614], [3.34, 9.209, 18.037], [8.077, 9.142, 16.51], [4.536, 2.62, 22.433], [5.182, 2.675, 15.098], [0.037, 5.547, 15.286], [2.264, 0.848, 18.276], [7.345, 6.124, 22.381], [0.956, 0.707, 16.758], [9.112, 1.091, 17.321], [2.137, 7.872, 20.424], [0.725, 9.623, 20.905], [8.64, 0.872, 22.009], [3.937, 8.422, 12.511], [10.068, 9.891, 17.502], [8.204, 6.913, 15.086], [5.049, 4.199, 14.215], [3.689, 0.948, 16.828], [6.775, 4.588, 11.612], [6.82, 4.564, 13.576], [9.774, 2.564, 14.712], [1.574, 6.805, 13.5], [0.197, 8.154, 16.915], [6.382, 1.309, 14.57], [6.871, 5.777, 14.97], [9.671, 6.735, 16.298], [4.437, 7.996, 18.928], [8.692, 3.952, 13.688], [9.999, 8.504, 14.071]]}, "run_times": ["melt and quench of 2 cells with the learned potential PET-MAD, 64 runs (160 atoms): 3,092 to 6,317 s each on 4 vCPUs (AMD EPYC, Intel Xeon).", "r²SCAN relaxation, 128 runs (160 atoms): 94 to 675 s each on 16 vCPUs (AMD EPYC, Intel Xeon).", "HSE06 single point, 4 runs (160 atoms): 408 to 799 s each on 16 vCPUs (AMD EPYC, Intel Xeon)."]}